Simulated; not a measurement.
{"formula": "ZrCoB4", "space_group": "Pbam", "property": "electric field gradients and quadrupole couplings", "method": {"name": "r²SCAN", "program": "dft", "known_error": "In our tests on 74 crystals, 83 quadrupole couplings of various elements lay typically 10% from the measured ones, and within 25% four times in five, though small ones can be far off."}, "notes": ["The gradients are for atoms at rest. Vzz is the tensor's principal value of largest size. A coupling is the size of eQVzz/h, for the isotope's tabulated quadrupole moment Q (Stone, IAEA, INDC(NDS)-0833, 2021). A site's number counts its element's sites in the structure's order."], "caution": "Some of these results are doubtful; see the notes after them.", "structure": {"cell": {"a": 5.774, "b": 11.209, "c": 3.229}, "sites": [["Zr", "4g", 0.1284, 0.1512, 0], ["Co", "4g", 0.137, 0.411, 0], ["B", "4h", 0.0233, 0.6929, 0.5], ["B", "4h", 0.1137, 0.5471, 0.5], ["B", "4h", 0.1335, 0.9669, 0.5], ["B", "4h", 0.2118, 0.8131, 0.5]], "relaxed_in": "r²SCAN", "starting_structure": "a calculated one from the Open Quantum Materials Database"}, "values": {"sites": {"Zr": {"Vzz_1e21_V_per_m2": 1.21, "asymmetry": 0.92, "isotope": "91Zr", "quadrupole_coupling_size_MHz": 5.14, "highest_NQR_line_MHz": 1.38}, "Co": {"Vzz_1e21_V_per_m2": 3.75, "asymmetry": 0.76, "isotope": "59Co", "quadrupole_coupling_size_MHz": 38.1, "highest_NQR_line_MHz": 7.66}, "B1": {"Vzz_1e21_V_per_m2": 0.63, "asymmetry": 0.77, "Vzz_axis": "along c", "isotope": "11B", "quadrupole_coupling_size_MHz": 0.621, "highest_NQR_line_MHz": 0.339}, "B2": {"Vzz_1e21_V_per_m2": 0.94, "asymmetry": 0.25, "Vzz_axis": "along c", "isotope": "11B", "quadrupole_coupling_size_MHz": 0.923, "highest_NQR_line_MHz": 0.466}, "B3": {"Vzz_1e21_V_per_m2": 0.75, "asymmetry": 0.69, "Vzz_axis": "along c", "isotope": "11B", "quadrupole_coupling_size_MHz": 0.74, "highest_NQR_line_MHz": 0.398}, "B4": {"Vzz_1e21_V_per_m2": 0.56, "asymmetry": 0.68, "Vzz_axis": "along c", "isotope": "11B", "quadrupole_coupling_size_MHz": 0.545, "highest_NQR_line_MHz": 0.293}}}, "ground_state": {"method": "r²SCAN", "program": "dft", "energy_above_hull_meV_per_atom": 0, "magnetic_order": "none"}, "notes_on_the_results": {"notes": ["By Löwdin's projections, B1's p orbital along the axis of Vzz holds 0.89 electrons, and the two across it 0.88 each on average; B2's p orbital along the axis of Vzz holds 0.89 electrons, and the two across it 0.89 each on average; B3's p orbital along the axis of Vzz holds 0.88 electrons, and the two across it 0.89 each on average. These counts move charge from anions to cations, so they compare only between sites with like neighbours, and to about 0.03 electron. In our tests an imbalance of under 0.2 electron followed the gradient poorly.", "At Zr and Co, a coarser mesh of k-points may change the gradient by up to a quarter, or by 0.04 × 10²¹ V/m² where it is small.", "Where the asymmetry is near 1, Vzz's sign and axis say little."]}, "run_times": {"this_property": ["r²SCAN single point with electric field gradients, 2 runs (24 atoms): 10 s (396 k-points) and 22 s (896 k-points) on 16 vCPUs (AMD EPYC).", "r²SCAN single point (24 atoms, 396 k-points): 15 s on 16 vCPUs (AMD EPYC).", "Together these used 13 vCPU-minutes."]}}